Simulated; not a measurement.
{"property": "formation energy and charge levels of a defect in a 2D semiconductor or insulator", "host": "monolayer WS₂ (2H)", "formula": "WS2", "defect": "an adatom of As", "symbol": "As_ad", "series": ["Adatoms on monolayer WS₂, with what is put in changing", "Monolayers with As as an adatom, with the host changing"], "method": "Plane-wave PAW DFT in our DFT code, on a free-standing monolayer that repeats only in its plane, with no symmetry and no vibrations. r²SCAN+rVV10 made 93 rough relaxations in a cell of 48 sites at one k-point, from different sites, remade bonds, random moves and net spins, and from the lowest neutral shapes among 120 relaxations in the learned potential PET-MAD and in another. r²SCAN+rVV10 relaxed the lowest few at each charge in the main cell of 108 sites at Γ, and HSE06, which has no dispersion here, relaxed the lowest few of those, and each charge's shape at the next. r²SCAN+rVV10 also tried HSE06's lowest. rev-vdW-DF2 relaxed only r²SCAN+rVV10's lowest, or failing that HSE06's. Each of these three functionals has its own lattice, which is held. Forces were brought under 0.025 eV/Å. The charges from −2 to +2 were tried. The screened hybrid is a single point on HSE06's structure. It is r²SCAN with a share of exact exchange that follows the sheet's calculated screening, from 7% at short range to 100% at long range. Spin–orbit coupling is only in the values that name it, which are single points with any moment along the normal. Each listed charge's lowest state in the main cell was tested by our DFT code's search for lower electronic states. A charged cell is corrected to a lone defect by our own form of the dielectric-slab correction (after Komsa and others, Phys. Rev. X 4, 031044), with r²SCAN+rVV10's static polarisabilities and the far atoms' potentials.", "lab_check_and_known_error": "This kind missed its lab check for levels, sites and ionisation energies, and passed it for the type of doping. The levels were measured by tunnelling in Mo and W dichalcogenides on substrates, while these sheets are free, and are themselves uncertain by 0.1 to 0.35 eV. With spin–orbit shifts added, HSE06's one-electron levels missed 21 measured depths by 0.30 eV on average (14% of the gap, against a mark of 10%), mostly by being shallower, and ordered 87% of clearly different pairs rightly. Its charge transition levels missed 12 by 0.29 eV (15%), the screened hybrid's by 0.27 (14%), and both ordered only 55% rightly. HSE06 had the measured type of doping in 24 of 26 cases, and the site, shape or spin in 10 of 14, some of them measured on thicker crystals, and two hosts' ionisation energies missed by 3% on average. Before doubtful measurements were set aside those were 25 of 29, 10 of 15 and, for three hosts, 6%. No formation energy was checked against a measurement. In r²SCAN+rVV10, and mostly in Mo and W dichalcogenides, a cell about twice as large moved formation energies and levels by 0.02 eV on average (under 1% of the mean energy or gap), though a shallow carrier's can move by 0.2. In that functional VASP repeated 49 formation energies to 0.02 eV on average (0.7% of their mean size), and 99 levels to under 0.01 eV (0.3% of the gap). In 59 cases from across this kind, a search with three times the starts found an HSE06 state that was over 0.1 eV lower (4% of a typical gap) at 10 of 195 charges, by up to 0.85 eV, though at none in a Mo or W dichalcogenide.", "definitions": "A defect counts as named while its guests stay near their sites and no other atom leaves its own by most of a bond. Other defects of the same atoms, such as swaps, weren't searched in full. Charge transition levels are thermodynamic, between the lowest shapes and spins found at each charge, and include the weakly screened energy of charging a sheet in vacuum. Of the band gaps, only the screened hybrid's and G₀W₀'s have that energy too, so a level just beyond another method's edge (a negative depth) can be inside a free sheet's gap. The screened hybrid's depths can be a few tenths of an eV too large, as its gap is mostly wider than G₀W₀'s and lacks spin–orbit coupling. A substrate or a dielectric would narrow the gap, and make donors and acceptors shallower. A carrier spreads over the cell if its mean weight on the outer half of the atoms is over 60% of that on all. A charge that is only such a carrier isn't counted, and a method that doesn't hold a charge has no value for its levels. A defect that is positive at mid-gap acts as a donor, and one that is negative as an acceptor, while a neutral one may still be a deep trap. There two charges are given where a level lies within 0.1 eV, and a neutral defect's spread carrier counts as given up. The screening length is 2π times the in-plane polarisability. One-electron levels are Kohn–Sham eigenvalues above that method's valence band, aligned by the far atoms with no charge correction. They're among the ten bands on either side of the last filled one, less those that spread over the cell. Without spin or spin–orbit coupling each holds two electrons. HSE06's solid reservoirs have r²SCAN+rVV10's cells, which are scaled to its own minimum unless they hold layers, chains or molecules. In a limit that is rich in one of the host's elements, the monolayer sets the other's, and no further compound is considered. A method in which the monolayer is unstable against its elements has no such limits. Heights count from the bent sheet, and nearest atoms are in Å from the defect's middle, with z along the normal. Moments are Hirshfeld's. A small v is a vacancy.", "notes": ["As_ad(0) is counted, in r²SCAN+rVV10 and the runs that start from it, with a net spin of 1 μB and another shape. There: One As lies 2.15 Å beyond the sheet's outer plane of atoms, in line with a site of S along the normal, with 1 S at 2.17 Å.", "At the charge +2, HSE06 didn't hold a further hole at the defect.", "At the charge -2, r²SCAN+rVV10 didn't hold a further electron at the defect.", "In HSE06 the charge -1 is stable over less than 0.15 eV, which is within the method's error."], "host_values": {"lattice_constants_Å": {"HSE06": [3.159], "r²SCAN+rVV10": [3.17], "rev-vdW-DF2": [3.173]}, "bonds_in_HSE06_Å": {"W–S": [2.4]}, "band_gap_eV": {"HSE06": 2.36, "screened hybrid": 2.93, "r²SCAN+rVV10": 1.97, "rev-vdW-DF2": 1.86, "r²SCAN+rVV10 with spin–orbit coupling": 1.71, "G₀W₀ from r²SCAN, on HSE06's structure": 2.7}, "valence_band_from_the_vacuum_eV": {"HSE06": -6.11, "screened hybrid": -6.43, "r²SCAN+rVV10": -5.95, "rev-vdW-DF2": -5.93, "r²SCAN+rVV10 with spin–orbit coupling": -5.72}, "static_screening_length_in_r²SCAN+rVV10_Å": 37.7, "formation_energy_eV_per_formula_unit": {"HSE06": -2.74, "r²SCAN+rVV10": -2.55, "rev-vdW-DF2": -2.49}}, "formation_energy_when_neutral_eV": {"caution": "Some of these results are doubtful; see the notes after them.", "from solid As (R-3m)": {"HSE06": 2.71, "r²SCAN+rVV10": 2.77, "rev-vdW-DF2": 2.73}, "notes_on_the_results": {"caution": ["At the charge 0, r²SCAN+rVV10 has another shape or spin than HSE06, and rev-vdW-DF2 starts from that."]}}, "energy_released_as_the_free_neutral_atom_joins_the_sheet_eV": {"HSE06": 0.02, "r²SCAN+rVV10": 0.29, "rev-vdW-DF2": 0.46}, "charge_with_the_Fermi_level_at_mid_gap": {"HSE06": "0", "screened hybrid": "0", "r²SCAN+rVV10": "0", "rev-vdW-DF2": "0"}, "charges_stable_within_the_gap": {"HSE06": [1, 0, -1], "screened hybrid": [1, 0, -1]}, "charge_transition_levels": [{"transition": "(+1/0)", "caution": "Some of these results are doubtful; see the notes after them.", "from_the_vacuum_eV": {"HSE06": -5.6, "screened hybrid": -5.54, "r²SCAN+rVV10": -5.57, "rev-vdW-DF2": -5.69, "r²SCAN+rVV10 with spin–orbit coupling": -5.57}, "above_the_valence_band_eV": {"HSE06": 0.51, "screened hybrid": 0.89, "r²SCAN+rVV10": 0.39, "rev-vdW-DF2": 0.24, "r²SCAN+rVV10 with spin–orbit coupling": 0.15}, "below_the_conduction_band_eV": {"HSE06": 1.85, "screened hybrid": 2.04, "r²SCAN+rVV10": 1.59, "rev-vdW-DF2": 1.63, "r²SCAN+rVV10 with spin–orbit coupling": 1.56}, "notes_on_the_results": {"caution": ["At the charge 0, r²SCAN+rVV10 has another shape or spin than HSE06, and rev-vdW-DF2 starts from that."]}}, {"transition": "(0/-1)", "caution": "Some of these results are doubtful; see the notes after them.", "from_the_vacuum_eV": {"HSE06": -3.75, "screened hybrid": -3.98, "r²SCAN+rVV10": -4.06, "rev-vdW-DF2": -4.29, "r²SCAN+rVV10 with spin–orbit coupling": -4.08}, "above_the_valence_band_eV": {"HSE06": 2.36, "screened hybrid": 2.45, "r²SCAN+rVV10": 1.89, "rev-vdW-DF2": 1.64, "r²SCAN+rVV10 with spin–orbit coupling": 1.64}, "below_the_conduction_band_eV": {"HSE06": 0.0, "screened hybrid": 0.48, "r²SCAN+rVV10": 0.08, "rev-vdW-DF2": 0.22, "r²SCAN+rVV10 with spin–orbit coupling": 0.07}, "notes_on_the_results": {"caution": ["At the charge 0, r²SCAN+rVV10 has another shape or spin than HSE06, and rev-vdW-DF2 starts from that."]}}], "agreement_of_the_methods": "HSE06, r²SCAN+rVV10 and rev-vdW-DF2 agree on the sign of the formation energy from the elements, and span 0.06 eV, or 2% of the largest. HSE06, screened hybrid, r²SCAN+rVV10 and rev-vdW-DF2 agree on its charge at mid-gap. From the vacuum, the 4 functionals' (+1/0) levels span 0.15 eV, or 6% of HSE06's gap. From the vacuum, the 4 functionals' (0/-1) levels span 0.54 eV, or 23% of HSE06's gap.", "states": [{"charge": 1, "method": "HSE06", "net_spin_μB": 2, "structure": "One As lies 2.20 Å beyond the sheet's outer plane of atoms, in line with a site of S along the normal, with 1 S at 2.25 Å.", "largest_moments_μB": ["As 1.69", "S 0.07"], "Bader_charges_e": ["As +0.54"], "one_electron_levels_in_the_gap_eV": {"HSE06": ["2.02: up, empty, 37% on S, 31% on As, 31% on W", "1.14 (×2): down, empty, 69% on As, 17% on S, 13% on W", "2.28: down, empty, 41% on S, 38% on W, 22% on As"], "r²SCAN+rVV10 with spin–orbit coupling": ["0.44: empty", "0.57: empty", "1.42: empty", "1.62: empty"]}, "charge_correction_eV": 0.92, "nearest_atoms": ["As 0.00 0.00 3.77", "S -0.01 0.01 1.52", "S 1.58 -2.74 1.57", "S 3.17 0.01 1.57", "S -1.60 -2.74 1.57", "S 1.58 2.77 1.57", "S -3.19 0.01 1.57", "S -1.60 2.77 1.57"]}, {"charge": 0, "method": "HSE06", "net_spin_μB": 3, "structure": "One As lies 3.59 Å beyond the sheet's outer plane of atoms, in a hollow, with 3 S at 4.03 Å. No covalent bond's length joins the As to the sheet.", "largest_moments_μB": ["As 2.90"], "Bader_charges_e": ["As +0.01"], "one_electron_levels_in_the_gap_eV": {"HSE06": [], "r²SCAN+rVV10 with spin–orbit coupling": ["0.51: filled", "0.75: filled", "1.32: empty"]}, "nearest_atoms": ["As 0.00 0.00 5.15", "S -1.57 0.91 1.56", "S 0.01 -1.82 1.56", "S 1.59 0.91 1.56", "S -3.15 -1.82 1.56", "S 0.01 3.65 1.56", "S 3.17 -1.82 1.56"], "next_states_found": [{"higher_by_eV": {"HSE06": 0.13}, "net_spin_μB": 1, "structure": "One As lies 2.17 Å beyond the sheet's outer plane of atoms, in line with a site of S along the normal, with 1 S at 2.19 Å."}]}, {"charge": -1, "method": "HSE06", "net_spin_μB": 0, "structure": "One As lies 2.12 Å beyond the sheet's outer plane of atoms, in line with a site of S along the normal, with 1 S at 2.10 Å.", "Bader_charges_e": ["As -0.06"], "one_electron_levels_in_the_gap_eV": {"HSE06": ["1.49 (×2): filled, 58% on As, 22% on S, 20% on W"], "r²SCAN+rVV10 with spin–orbit coupling": ["1.09 (×2): filled", "1.16 (×2): filled"]}, "charge_correction_eV": 0.9, "nearest_atoms": ["As 0.00 0.00 3.67", "S 0.00 0.00 1.57", "S -3.14 0.01 1.55", "S -1.57 2.71 1.55", "S 1.58 2.71 1.55", "S -1.56 -2.72 1.55", "S 3.14 0.01 1.55", "S 1.56 -2.72 1.55"]}], "lowest_neutral_shapes_of_the_search": [{"method": "r²SCAN+rVV10, roughly, in the small cell", "above_the_lowest_eV": 0.0, "net_spin_μB": 1, "structure": "One As lies 2.15 Å beyond the sheet's outer plane of atoms, in line with a site of S along the normal, with 1 S at 2.17 Å."}, {"method": "r²SCAN+rVV10, roughly, in the small cell", "above_the_lowest_eV": 0.11, "net_spin_μB": 3, "structure": "One As lies 3.06 Å beyond the sheet's outer plane of atoms, in a hollow, with 3 S at 3.56 Å. No covalent bond's length joins the As to the sheet."}, {"method": "r²SCAN+rVV10, roughly, in the small cell", "above_the_lowest_eV": 0.62, "net_spin_μB": 1, "structure": "One As lies 2.69 Å beyond the sheet's outer plane of atoms, in a hollow, with 3 S at 3.23 and 3.26 (×2) Å. No covalent bond's length joins the As to the sheet."}], "run_times": ["r²SCAN+rVV10 single point in our DFT code (48 atoms): 13 s on 4 vCPUs (AMD EPYC).", "r²SCAN+rVV10 rough relaxations of the search, up to eight in turn, in our DFT code, 18 runs (49 atoms): 116 to 8,318 s each on 4 vCPUs (AMD EPYC, Intel Xeon).", "relaxations with a learned potential, and not DFT (49 atoms): 10 s on one shared H100.", "relaxations with the learned potential PET-MAD, and not DFT (49 atoms): 84 s on 16 vCPUs (AMD EPYC).", "r²SCAN+rVV10 single point in our DFT code, 5 runs (108 to 109 atoms): 21 to 195 s each on 16 vCPUs (AMD EPYC, AMD EPYC 9755, Intel Xeon).", "r²SCAN+rVV10 relaxation in our DFT code, 11 runs (109 atoms): 39 to 828 s each on 16 vCPUs (AMD EPYC, AMD EPYC 9755, Intel Xeon).", "HSE06 single point in our DFT code (108 atoms): 15 s on one H200.", "HSE06 relaxation in our DFT code, 7 runs (109 atoms): 12 to 28 s each on one H100.", "HSE06 search for a lower electronic state in our DFT code, 3 runs (109 atoms): 27 to 43 s each on one H100.", "r²SCAN+rVV10 search for a lower electronic state in our DFT code, 3 runs (109 atoms): 244 to 498 s each on 16 vCPUs (AMD EPYC 9755).", "screened hybrid single point in our DFT code (108 atoms): 20 s on one H200.", "screened hybrid single point with a search for a lower electronic state in our DFT code, 3 runs (109 atoms): 37 to 66 s each on one H100.", "rev-vdW-DF2 single point in our DFT code (108 atoms): 19 s on 16 vCPUs (AMD EPYC).", "rev-vdW-DF2 relaxation with a search for a lower electronic state in our DFT code, 3 runs (109 atoms): 90 to 490 s each on 16 vCPUs (AMD EPYC 9755, Intel Xeon).", "r²SCAN+rVV10 spin–orbit single point in our DFT code (108 atoms): 9 s on one H200.", "r²SCAN+rVV10 spin–orbit single point with a search for a lower electronic state in our DFT code, 3 runs (109 atoms): 18 to 50 s each on one H100."]}